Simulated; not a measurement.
{"formula": "Fe3Co", "space_group": "Cmmm", "property": "plasma frequency and Fermi velocity", "method": {"name": "r²SCAN", "program": "The DFT code and BoltzTraP2 26.3.1", "known_error": "In our tests on 28 metals, its plasma frequencies missed the measured ones by 13% in the median and were mostly too high, most of all in the magnets Fe and FeSn, at 1.7 and 2.6 times the measured."}, "notes": ["BoltzTraP2 interpolated the bands from 720 irreducible k-points. The sums over the Fermi surface are at 300 K, without spin–orbit coupling. The plasma frequency is Drude's, unscreened. All electrons are taken to have one mean free path λ, which isn't calculated. Correlations that make electrons heavier are left out.", "These are the figures of the magnetic order that is given, and can change much with that order.", "The remaining notes are on the crystal's structure and ground state.", "r²SCAN puts the magnetic metals Cr, Fe and Co too low in energy beside many of their compounds, so one that has been made can seem unstable, most of all where that element is among its competing phases.", "r²SCAN can give a metal moments that are too large, or that the real one lacks, and can choose the wrong order."], "caution": "The crystal's structure or ground state is in some doubt; see the notes after the results.", "values": {"plasma_frequency_eV": 6.53, "rms_fermi_velocity_1e5_m_per_s": 6.71, "resistivity_times_mean_free_path_1e-16_ohm_m2": 9.72, "lowest_plasma_frequency_eV": 6.48, "highest_plasma_frequency_eV": 6.61, "resistivity_times_mean_free_path_along_best_axis_1e-16_ohm_m2": 8.89, "resistivity_times_mean_free_path_along_worst_axis_1e-16_ohm_m2": 10.9, "spin_polarisation_of_current_percent": 66}, "structure": {"cell": {"a": 2.847, "b": 4.025, "c": 8.027}, "sites": [["Fe", "2a", 0, 0, 0], ["Fe", "4l", 0, 0.5, 0.2531], ["Co", "2d", 0, 0, 0.5]], "relaxed_in": "r²SCAN", "starting_structure": "a calculated one from the Alexandria database"}, "ground_state": {"method": "r²SCAN", "program": "dft", "energy_above_hull_meV_per_atom": 51, "magnetic_order": "ferromagnetic"}, "notes_on_the_results": {"notes": ["The plasma frequency is 6.61 eV along a, 6.50 along c and 6.48 along b, with a root mean square of 6.53.", "The resistivity times λ is 8.89 × 10⁻¹⁶ Ω m² along a, 9.54 along b and 10.9 along c, with a harmonic mean of 9.72.", "The mean plasma frequency is 5.94 eV for the majority spin and 2.70 eV for the minority spin, which add in squares. In these sums the two spins have 0.13 and 0.29 states per eV and atom, with root-mean-square velocities of 11.0 and 3.33 × 10⁵ m/s. With one relaxation time, the current's spin polarisation is 66%, in favour of the majority spin.", "The remaining notes are on the crystal's structure and ground state.", "Another structure of this formula, one from the Materials Project in space group P4/mmm, lies 45 meV per atom below the crystal."]}, "run_times": {"this_property": ["r²SCAN single point with band energies, 3 runs (4 atoms, 4,608 k-points, spin-polarised): from 16 s (bands at 320 k-points) to 24 s (bands at 720 k-points) on 16 vCPUs (AMD EPYC), summing to 60 s.", "BoltzTraP2, band interpolation and Boltzmann transport, 2 runs (4 atoms, 11 bands): 19 s (290 irreducible k-points) and 30 s (720 irreducible k-points) on 4 vCPUs (AMD EPYC).", "Together these used 19 vCPU-minutes."]}}